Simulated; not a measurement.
{"formula": "Au4I3Cl", "space_group": "Cmm2", "property": "Mössbauer parameters", "of": {"nucleus": "197Au"}, "method": {"name": "r²SCAN+rVV10", "program": "dft", "known_error": "Those of linear gold(I) were 11 to 38% too small, and those of square-planar gold(III) up to 1.9 mm/s off, most of all where the measured one is near zero."}, "notes": ["Spin–orbit coupling is left out, which can move the gradients at and beside Au and I. In our tests it moved some heavy elements' by next to nothing, and Bi's in Bi₂Se₃ by over half.", "The remaining notes are on the crystal's structure and ground state.", "In our tests on compounds of Rh, Ir, Pd, Pt or Au with oxygen or a halogen, the gap in r²SCAN+rVV10 was typically 30 to 50% narrower than HSE06's, which may itself be too wide.", "With spin–orbit coupling a gap in r²SCAN+rVV10 is usually too narrow, so it needn't be nearer the real one than the gap without."], "values": {"sites": {"Au1": {"isomer_shift_mm_per_s": null, "quadrupole_splitting_mm_per_s": -2.85, "Vzz_1e21_V_per_m2": -26.6, "asymmetry": 0.26, "Vzz_axis": "towards a neighbouring I"}, "Au2": {"isomer_shift_mm_per_s": null, "quadrupole_splitting_mm_per_s": -2.92, "Vzz_1e21_V_per_m2": -26.7, "asymmetry": 0.44, "Vzz_axis": "along its bonds to Cl and I"}}}, "structure": {"cell": {"a": 5.953, "b": 6.054, "c": 13.332}, "sites": [["Au", "4d", 0.2517, 0, 0], ["Au", "4e", 0, 0.2519, 0.4733], ["I", "2a", 0, 0, 0.1615], ["I", "2a", 0, 0, 0.6309], ["I", "2b", 0, 0.5, 0.8364], ["Cl", "2b", 0, 0.5, 0.3353]], "relaxed_in": "r²SCAN+rVV10", "starting_structure": "a calculated one from the Open Quantum Materials Database"}, "ground_state": {"method": "r²SCAN+rVV10", "program": "dft", "energy_above_hull_meV_per_atom": 15, "magnetic_order": "none"}, "notes_on_the_results": {"notes": ["The parameters are for atoms at rest. Velocities are for the γ ray of 77.3 keV. The splitting has the sign of eQVzz, for the ground level's tabulated quadrupole moment Q of +547 mb (Stone, IAEA, INDC(NDS)-0833, 2021). A site's number counts its element's sites in the structure's order.", "At Au1 the isomer shift comes out as −0.38 mm/s.", "At Au2 the isomer shift comes out as −0.64 mm/s.", "By Löwdin's projections in the DFT code, Au1's d orbitals hold 9.79 electrons, and dxy + dx²−y² − (dxz + dyz)/2 − dz² is +0.13, with z along the axis of Vzz; Au2's d orbitals hold 9.75 electrons, and dxy + dx²−y² − (dxz + dyz)/2 − dz² is +0.17, with z along the axis of Vzz. These counts move charge from anions to cations, so they compare only between sites with like neighbours, and to about 0.03 electron. A positive imbalance makes Vzz more positive, but uneven p orbitals, which aren't counted, often outweigh it.", "The isomer shift is against a source in Pt, from the density at the nucleus by a straight line that is fitted to the measured shifts of 12 sites. It misses those by nearly a fifth of their range, so the shift isn't given as a value."]}, "run_times": {"this_property": ["r²SCAN+rVV10 single point with electric field gradients (8 atoms, 216 k-points): 44 s on 4 vCPUs (Intel Xeon).", "r²SCAN+rVV10 single point (8 atoms, 216 k-points): 63 s on 4 vCPUs (Intel Xeon).", "Together these used 7.1 vCPU-minutes."]}}